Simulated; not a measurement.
{"formula": "FeCoIr2", "space_group": "P4/mmm", "property": "Bader charges", "method": {"name": "r²SCAN, with Bader's analysis of the density", "program": "our DFT code", "known_error": "In our tests on over 100 crystals, our DFT code's and VASP's mean charges of an element differed by 0.01 e in the median, and by about 0.3 e at most, in perchlorates, where our DFT code's match a calculation with all the electrons."}, "notes": ["A Bader charge is not an oxidation state: in a salt it's usually smaller, and in an alloy it also counts how the atoms share the space.", "Our own script averages the atoms' charges, and gives any maximum of the density on a bond between two like atoms of a non-metal or metalloid to those atoms.", "Electrons between the atoms, as in an electride, count as an atom's unless the density has a maximum there.", "The values leave out spin–orbit coupling.", "The remaining notes are on the crystal's structure and ground state.", "r²SCAN puts the magnetic metals Cr, Fe and Co too low in energy beside many of their compounds, so one that has been made can seem unstable, most of all where that element is among its competing phases.", "r²SCAN can give a metal moments that are too large, or that the real one lacks, and can choose the wrong order."], "caution": "The crystal's structure or ground state is in some doubt; see the notes after the results.", "structure": {"cell": {"a": 3.859, "c": 3.503}, "sites": [["Fe", "1a", 0, 0, 0], ["Co", "1c", 0.5, 0.5, 0], ["Ir", "2e", 0, 0.5, 0.5]], "relaxed_in": "r²SCAN", "starting_structure": "a calculated one from the Alexandria database"}, "values": {"mean_charges_e": {"Fe": 0.81, "Co": 0.48, "Ir": -0.64}, "mean_basin_volumes_Å3": {"Fe": 9.2, "Co": 9.7, "Ir": 16.6}}, "ground_state": {"method": "r²SCAN", "program": "our DFT code", "energy_above_hull_meV_per_atom": 64, "magnetic_order": "antiferromagnetic"}, "notes_on_the_results": {"notes": ["The remaining notes are on the crystal's structure and ground state.", "In its magnetic order, a distortion strains the crystal by up to 0.4%, which is averaged out in the structure that is given."]}, "run_times": {"this_property": ["Our DFT code, r²SCAN single point with Bader charges (8 atoms, 1,944 k-points, spin-polarised): 1.8 min on 16 vCPUs (Intel Xeon)."]}}